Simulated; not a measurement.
{"formula": "Ho2SiO5", "space_group": "P2_1/c", "property": "a calculation that gave no result", "of": {"calculation": "a search for hops corrected by DFT", "settings": {"ion": "Ho", "by": "vacancy", "directions": 3}}, "method": {"name": "a search for hops corrected by DFT, for the crystal as relaxed in r²SCAN", "program": "UPET 0.3.1, and our DFT code"}, "notes": ["The remaining notes are on the crystal's structure and ground state.", "A real form can lie above another if it is made at high pressure or temperature. DFT can also misrank two forms, as r²SCAN puts rutile above anatase, and hcp Co above bcc.", "Ho is calculated as trivalent, with its 4f electrons held in the core, so their moment and levels are left out. Its PAW file is pslibrary's, regenerated with an added f projector that was set by agreement with VASP.", "The gap in r²SCAN is usually too narrow, but the 4f levels that are left out, above all Pr's and Tb's, can really lie inside a wide gap, and make the real one narrower still."], "caution": "The crystal's structure or ground state is in some doubt; see the notes after the results.", "structure": {"cell": {"a": 9.008, "b": 6.806, "c": 6.653, "beta": 105.77}, "sites": [["Ho", "4e", 0.0286, 0.125, 0.232], ["Ho", "4e", 0.3745, 0.139, 0.0573], ["Si", "4e", 0.2993, 0.5893, 0.0259], ["O", "4e", 0.1141, 0.1184, 0.9391], ["O", "4e", 0.1142, 0.6357, 0.9908], ["O", "4e", 0.2916, 0.0716, 0.3372], ["O", "4e", 0.3749, 0.0508, 0.7248], ["O", "4e", 0.3953, 0.7153, 0.5187]], "relaxed_in": "r²SCAN", "starting_structure": "a measured one from the Crystallography Open Database"}, "ground_state": {"method": "r²SCAN", "program": "our DFT code", "energy_above_hull_meV_per_atom": 11, "magnetic_order_without_4f_moments": "none"}, "notes_on_the_results": {"notes": ["No barrier is given for Ho by vacancies in all three directions, since DFT didn't settle the saddle in 10 steps from the learned potential's structure. The search ran in the learned potential PET-OMat, in a supercell of 64 atoms that repeats every 9.5 Å, with the crystal's lattice held. The vacancy is made by removing Ho³⁺, against a uniform background charge. A real vacancy may take a lower charge than that. As the potential relaxes it in this supercell, without DFT, the vacancy is lowest at Ho1. It is 1.33 eV higher at Ho2. In r²SCAN, Ho1 is the lowest, and Ho2 is 0.89 eV higher. As DFT relaxed Ho1, an atom moved 0.9 Å, so its energy may be another form's. Energies are counted from the vacancy's lowest form, and the potential's values, in the same supercell, are in brackets. Those values and all of the potential's other figures below come from structures that the potential relaxed and DFT didn't. The vacancy's hops calculated in r²SCAN are one from Ho1 to Ho2, of 4.04 Å, with its saddle at 2.22 eV (3.15); one from Ho1 to Ho1, of 3.46 Å, at 2.40 eV (1.91); one from Ho2 to Ho2, of 3.20 Å, at 2.77 eV (3.23). DFT's steps broke off before they had settled the saddle at 2.22 eV, so that energy is only the last step's, and is no result. The potential's own energies, on structures that it relaxed and DFT didn't, give 3.23 eV in this supercell. Taken as they stand, DFT's give a path in all three directions at 2.77 eV. That figure comes from a run that broke down, so it is no result. The path also needs 1 other kind of hop, with a lower saddle, which only the potential calculated. The potential's own figures are also in doubt, since the vacancy's forms shift against each other by 3.01 eV between supercells of 64 and 320 atoms. Within one search, any second potential only recalculates the energies, with no atom moved, and its figures aren't given here.", "The remaining notes are on the crystal's structure and ground state.", "The crystal lies 11 meV per atom above another structure of this formula, one built by analogy with a form of Dy₂SiO₅, in space group C2/c."]}, "run_times": {"this_calculation": ["The learned potential PET-OMat, relaxations and nudged elastic bands for a vacancy's hops, then single points of the smaller cell in MACE-MPA-0 (63 atoms, at least 7 paths, minima and saddles relaxed again with 319 atoms): 19 min on 16 vCPUs (AMD EPYC).", "The learned potential PET-OMat, finite-difference Hessian to precondition DFT's steps, 5 runs (63 atoms): 38 to 50 s each on 4 vCPUs, summing to 3.6 min.", "Our DFT code, r²SCAN single point, 44 runs (63 atoms, 1 k-point, charged cell): 16 to 32 s each on 4 vCPUs (Intel Xeon), summing to 16 min.", "Together these used 6.4 vCPU-hours."]}}